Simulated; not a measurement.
{"formula": "HgIn4As4Se", "space_group": "R3m", "property": "point defect", "of": {"defect": "Mg on In's site", "site": ["In", "3a", 0, 0, 0.5965]}, "method": {"name": "HSE06 supercell at one k-point, with the atoms held where r²SCAN+rVV10 left them after a search in PBEsol, and corrected for its size", "program": "VASP 6.6.1, with our DFT code for the band gap and the permittivities, and pydefect 0.10.1 for the correction", "known_error": "Only two deep acceptors' levels were checked, which were 0.06 and 0.13 eV deeper than measured; those tests had no host whose gap r²SCAN closes."}, "notes": ["A shallow level's depth isn't the hybrid's own, since the model takes its mass and permittivity from the study in r²SCAN."], "caution": "Some of these results are doubtful; see the notes after them.", "structure": {"cell": {"a": 4.304, "c": 52.931}, "sites": [["Hg", "3a", 0, 0, 0], ["In", "3a", 0, 0, 0.1972], ["In", "3a", 0, 0, 0.3978], ["In", "3a", 0, 0, 0.5965], ["In", "3a", 0, 0, 0.7975], ["As", "3a", 0, 0, 0.0483], ["As", "3a", 0, 0, 0.2471], ["As", "3a", 0, 0, 0.4477], ["As", "3a", 0, 0, 0.8474], ["Se", "3a", 0, 0, 0.6458]], "relaxed_in": "r²SCAN+rVV10", "starting_structure": "a calculated one, made by putting other elements into a structure from the Materials Project or the Crystallography Open Database and relaxing it with the learned potential PET-OMat"}, "values": {"host_band_gap_eV": 0.3, "stable_charges": [0, -1], "transition_levels": [{"charges": "0/-1", "above_valence_band_eV": 0.03, "below_conduction_band_eV": 0.27, "kind": "shallow acceptor"}]}, "ground_state": {"method": "r²SCAN+rVV10", "program": "our DFT code", "energy_above_hull_meV_per_atom": 10, "magnetic_order": "none"}, "notes_on_the_results": {"notes": ["Charges from +1 to −1 were calculated, in a supercell of 70 atoms whose images lie 11.4 Å apart. There, at one mean-value k-point, away from Γ, VASP relaxed twelve defect structures with PBEsol, and then, with r²SCAN+rVV10, the best at each charge that the defect held. A relaxation stops, often at its first step in the second functional, once it is predicted to gain under 4 meV more in the first or 8 meV in the second, and that gain is counted. One that runs out of steps may have up to 50 meV left. The size correction (after Kumagai and Oba) uses a static permittivity of 14.5 to 15.3 by axis, from our DFT code's perturbation theory with r²SCAN. That functional gives this crystal next to no gap, so the permittivity is a rough one, from a coarse k-mesh that avoids the points of high symmetry. Of three sites it is on the one that is lowest at a charge of −1, by 0.29 and 0.39 eV in PBEsol. Its other charges were started only there, and on another site its levels may differ. Of the four sites that In has, only three were calculated.", "VASP then ran HSE06 on two of the defect's structures and on the perfect cell, with the atoms held. Those are the states that were stable in r²SCAN or might become so, and the hybrid hasn't tested any other charge. The valence-band top is the perfect cell's highest level, moved by r²SCAN's step from its k-point to the true top, and the gap of 0.3 eV is HSE06's by our DFT code. Spin–orbit coupling is left out, and may narrow that gap by up to a few tenths of an eV.", "As the Fermi level rises through the gap, the defect's charge goes from 0 to −1. (0/−1) is shallow: no deeper state of its hole was found, and a hydrogen-like model with a calculated band mass of 0.51 free-electron masses binds it by roughly 0.031 eV. No positive state was found to be stable in the gap.", "Counting from the valence-band top, the study from r²SCAN+rVV10's energies, in the same gap, has (0/−1) shallow, about 0.031 eV from the valence-band top by a hydrogen-like model.", "At a charge of −1, it has 1 Se at 2.50 Å and 3 As at 2.58 Å, where In had 1 Se at 2.60 Å and 3 As at 2.63 Å.", "In HSE06 some of the charge is in a band at a charge of 0, so that state is left out.", "These further numbers aren't settled. A state at a charge of 0 isn't counted, since some of the charge is in a band. If it is counted, then by HSE06's own states, at 0 and −1, (0/−1) lies 0.01 eV inside the valence band. The energy of so spread a hole depends on the cell. At its one k-point, the perfect crystal's highest filled level lies 0.18 eV below the valence-band top, and the hole gains up to 0.07 eV by exchange with itself.", "With so narrow a gap in r²SCAN the bands are far from parabolic, so the band mass is rough, and so is a shallow level's depth. Only the nearest neighbours are listed, so longer bonds may be left out.", "In r²SCAN+rVV10 the crystal's bands meet or nearly do, so its step to the valence-band top is rough.", "The remaining notes are on the crystal's structure and ground state.", "The ground state's bands, in r²SCAN+rVV10, touch or overlap only slightly, and that functional can close a real gap."]}, "run_times": {"this_property": ["Our DFT code, r²SCAN single point, 2 runs (10 atoms): 14 s (49 k-points) and 35 s (361 k-points) on 4 vCPUs (AMD EPYC).", "Our DFT code, r²SCAN single point with band energies, 2 runs (10 atoms, 196 k-points): 16 s (bands at 88 k-points) and 42 s (bands at 280 k-points) on 16 vCPUs (AMD EPYC).", "Our DFT code, r²SCAN single point with band energies (10 atoms, 196 k-points, bands at 3 k-points): 23 s on 4 vCPUs (AMD EPYC).", "Our DFT code, HSE06 single point (10 atoms, 64 k-points): 71 s on 16 vCPUs (AMD EPYC).", "Our DFT code, HSE06 single point with band energies, 2 runs (10 atoms, 64 k-points, bands at 3 k-points): 86 s to 1.9 min each on 16 vCPUs (AMD EPYC).", "Our DFT code, r²SCAN single point with band energies (10 atoms, 100 k-points, bands at 4 k-points): 10 s on 4 vCPUs (AMD EPYC).", "Our DFT code, r²SCAN DFPT permittivity and Born charges with their ground state (10 atoms, 25 k-points): 10 min on 4 vCPUs (Intel Xeon Platinum 8488C).", "Our DFT code, r²SCAN DFPT Γ-point phonons with their ground state (10 atoms, 25 k-points): 34 min on 4 vCPUs (AMD EPYC).", "pydefect, finite-size charge corrections, 12 runs: 2 to 4 s each on 4 vCPUs, summing to 31 s.", "Its runs, timed or not, include those on the perfect crystal, and the semilocal search for the defect's structures."]}}